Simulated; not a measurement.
{"material": "amorphous Ta₇₆Zr₁₃Hf₁₁ oxide", "family": "amorphous high-κ oxides", "design": {"base": "Ta", "second": "Zr", "second_percent": 13, "third": "Hf", "third_percent": 11, "fourth": null, "fourth_percent": 0, "nitrogen": 0}, "nominal_atomic_percent": {"Hf": 3.25, "O": 70.41, "Ta": 22.49, "Zr": 3.85}, "method": "The learned potential PET-MAD-S 1.6 cooled 6 melts of about 98 atoms (starting temperature 4200 to 4500 K) at 93 to 99 K/ps, with its pressure corrected to DFT's, to 45% of their starting temperature, and then to 300 K in a few ps. r²SCAN+rVV10 then relaxed each glass's atoms and volume at 0 K. Springs kept the hot anions from pairing. So fast a quench leaves more disorder than a real glass has, and the composition may really crystallise or unmix. VASP then calculated the cells in r²SCAN+rVV10 at one k-point, without spin. A cell counts as relaxed if no force is over 0.15 eV/Å. A learned potential proposes how the ions follow a strain or a field, and directions in which it slides are pinned. That can leave one cell's modulus a fifth too high. The moduli are Voigt's averages, an upper bound. Neighbours are counted within 1.32 times the cation's usual distance to its three nearest anions, and their means are over the cations. The mean bond length averages each kind of bond's median. The formation energy is from the elements' crystals and molecules, whose runs had their own cutoff and k-meshes, with no correction. The electrons' responses are plain r²SCAN's. The spectrum is of independent electrons on a finer mesh, with the empty bands raised by HSE06's shift. Tauc's line is fitted where α is 30,000 to 200,000 per cm, and no gap is given where it ends well below the cells' lowest transitions. The index is at 633 nm, from ε∞ in a finite field, with that spectrum's dispersion.", "check_against_measurements": {"summary": "Against measurements on dense films and bulk glasses of oxides and oxynitrides, this method's mean error, and its root-mean-square error in a change, were: density 1% low and 5% (45 cases); Young's modulus 18% low and 21% (29 cases); index 1% high and 3% (34 cases); dielectric constant κ 3% low and 37% (76 cases); Tauc gap 13% low and 23% (31 cases, and 1 with no value). Over amorphous materials of all sorts, they were 1% high and 2% for 50 bond lengths, and 1% high and 13% for 53 coordination numbers. No formation energy or thermal conductivity was compared.", "properties": {"density": {"bar": "met", "least_change_taken_as_resolved": "12%"}, "Young's modulus": {"bar": "missed, with an error in a change of 21% (23% among films), against a bar of 11% and 64% for predicting no change", "least_change_taken_as_resolved": "26%"}, "refractive index": {"bar": "missed, with an error in a change of 4.1% among films, against a bar of 3.5% and 19% for predicting no change", "least_change_taken_as_resolved": "7%"}, "dielectric constant κ": {"bar": "missed, with an error in a change of 37% (45% among films), against a bar of 15% and 90% for predicting no change", "least_change_taken_as_resolved": "57%"}, "Tauc gap": {"bar": "missed, with an error in a change of 23%, against a bar of 9% and 39% for predicting no change", "least_change_taken_as_resolved": "26%"}, "mean bond length": {"bar": "missed, with an error in a change of 2.7% among films, against a bar of 2% and 22% for predicting no change", "least_change_taken_as_resolved": "4%"}, "mean coordination number": {"bar": "missed, with an error in a change of 13% (15% among films), against a bar of 10% and 69% for predicting no change", "least_change_taken_as_resolved": "17%"}}}, "density_g_per_cm3": {"mean": 7.522, "standard_error": 0.12, "cells": 6}, "youngs_modulus_gpa": {"mean": 105.064, "standard_error": 7.295, "cells": 6}, "refractive_index": {"mean": 2.108, "standard_error": 0.015, "cells": 4}, "static_dielectric_constant": {"mean": 18.135, "standard_error": 0.723, "cells": 4}, "tauc_gap_ev": {"mean": 4.781, "standard_error": 0.044, "cells": 4}, "mean_coordination": {"mean": 5.856, "standard_error": 0.073, "cells": 6}, "mean_bond_length_angstrom": {"mean": 2.008, "standard_error": 0.005, "cells": 6}, "formation_energy_ev_per_atom": {"mean": -3.16, "standard_error": 0.005, "cells": 6}, "reuss_lower_bound_on_youngs_modulus_gpa": 94.998, "neighbours": {"Hf": {"O": {"number": 6.263, "median_distance_angstrom": 2.098}}, "O": {"Hf": {"number": 0.287, "median_distance_angstrom": 2.098}, "Ta": {"number": 1.826, "median_distance_angstrom": 1.97}, "Zr": {"number": 0.348, "median_distance_angstrom": 2.133}}, "Ta": {"O": {"number": 5.727, "median_distance_angstrom": 1.97}}, "Zr": {"O": {"number": 6.261, "median_distance_angstrom": 2.133}}}, "spectrum": {"note": "Near and below the gap it includes the defect states that so fast a quench leaves.", "photon_energy_ev": [3.8, 4.3, 4.8, 5.3, 5.8, 6.3, 6.8, 7.3, 7.8], "epsilon_2": [0.0, 0.0, 0.029, 0.806, 2.633, 4.512, 5.629, 5.643, 5.207]}, "notes_on_the_results": {"remarks": ["HSE06's highest filled and lowest empty levels at Γ, which may be a defect's, lie 4.88, 4.86, 4.50, 4.87 eV apart in the cells. It puts the six levels on each side of the gap 1.06 eV further apart, on average, than r²SCAN does.", "Tauc's line is fitted to the cells' mean r²SCAN spectrum of independent electrons, raised by that much, where α is 30,000 to 200,000 cm⁻¹. α first reaches 10,000 cm⁻¹ at 4.95 eV and 100,000 cm⁻¹ at 5.40 eV.", "The cells' own indices are 2.092, 2.149, 2.105, 2.084, and those cells' mean density is 7.515 g/cm³."]}, "run_times": ["melt and quench on the learned potential PET-MAD-S 1.6 (with VASP's single points, to correct its pressure), 6 runs (98 atoms): 4,990 to 9,103 s each on 4 vCPUs (AMD EPYC, Intel Xeon).", "r²SCAN+rVV10 relaxation in VASP, 6 runs (98 atoms): 226 to 2,186 s each on 16 vCPUs (AMD EPYC).", "r²SCAN response to a field in VASP, 4 runs (98 atoms): 1,248 to 2,704 s each on 16 vCPUs (AMD EPYC, Intel Xeon).", "r²SCAN+rVV10 force constants in VASP, 4 runs (98 atoms): 783 to 873 s each on 16 vCPUs (AMD EPYC).", "r²SCAN+rVV10 elastic constants in VASP, 6 runs (98 atoms): 539 to 1,638 s each on 16 vCPUs (AMD EPYC, Intel Xeon).", "HSE06 levels in VASP, 4 runs (98 atoms): 313 to 494 s each on 16 vCPUs (AMD EPYC, Intel Xeon).", "r²SCAN optical spectrum in VASP, 4 runs (98 atoms): 645 to 901 s each on 16 vCPUs (AMD EPYC, Intel Xeon)."]}